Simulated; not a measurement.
{"material": "amorphous Sn₄₉Al₂₆Si₁₆Zn₉ oxide", "family": "amorphous oxide semiconductors", "design": {"base": "Sn", "second": "Zn", "second_percent": 9, "third": "Si", "third_percent": 16, "fourth": "Al", "fourth_percent": 26}, "nominal_atomic_percent": {"Al": 9.35, "O": 64.03, "Si": 5.76, "Sn": 17.63, "Zn": 3.24}, "method": "One cell of this glass, which learned potentials quenched from the melt and DFT then relaxed. One cell's values scatter about the glass's. Springs kept the hot anions from pairing. So fast a quench leaves more disorder than a real glass has, and the composition may really crystallise or unmix. VASP then calculated the cells in r²SCAN+rVV10 at one k-point, without spin. A cell counts as relaxed if no force is over 0.15 eV/Å. A learned potential proposes how the ions follow a strain or a field, and directions in which it slides are pinned. That can leave one cell's modulus a fifth too high. The moduli are Voigt's averages, an upper bound. Neighbours are counted within 1.32 times the cation's usual distance to its three nearest anions, and their means are over the cations. The mean bond length averages each kind of bond's median. The formation energy is from the elements' crystals and molecules, whose runs had their own cutoff and k-meshes, with no correction. The electrons' responses are plain r²SCAN's. The spectrum is of independent electrons on a finer mesh, with the empty bands raised by HSE06's shift. Tauc's line is fitted where α is 30,000 to 200,000 per cm, and no gap is given where it ends well below the cells' lowest transitions. The index is at 633 nm, from ε∞ in a finite field, with that spectrum's dispersion.", "check_against_measurements": {"summary": "Against measurements on dense films and bulk glasses of oxides and oxynitrides, this method's mean error, and its root-mean-square error in a change, were: density 1% low and 5% (45 cases); Young's modulus 18% low and 21% (29 cases); index 1% high and 3% (34 cases); dielectric constant κ 3% low and 37% (76 cases); Tauc gap 13% low and 23% (31 cases, and 1 with no value). Over amorphous materials of all sorts, they were 1% high and 2% for 50 bond lengths, and 1% high and 13% for 53 coordination numbers. No formation energy or thermal conductivity was compared.", "properties": {"density": {"bar": "met", "least_change_taken_as_resolved": "12%"}, "Young's modulus": {"bar": "missed, with an error in a change of 21% (23% among films), against a bar of 11% and 64% for predicting no change", "least_change_taken_as_resolved": "26%"}, "refractive index": {"bar": "missed, with an error in a change of 4.1% among films, against a bar of 3.5% and 19% for predicting no change", "least_change_taken_as_resolved": "7%"}, "dielectric constant κ": {"bar": "missed, with an error in a change of 37% (45% among films), against a bar of 15% and 90% for predicting no change", "least_change_taken_as_resolved": "57%"}, "mean bond length": {"bar": "missed, with an error in a change of 2.7% among films, against a bar of 2% and 22% for predicting no change", "least_change_taken_as_resolved": "4%"}, "mean coordination number": {"bar": "missed, with an error in a change of 13% (15% among films), against a bar of 10% and 69% for predicting no change", "least_change_taken_as_resolved": "17%"}}}, "atoms_in_the_cell": {"Al": 10, "O": 66, "Si": 6, "Sn": 18, "Zn": 3}, "density_g_per_cm3": 5.079, "youngs_modulus_gpa": 125.029, "mean_coordination": 5.081, "mean_bond_length_angstrom": 1.947, "formation_energy_ev_per_atom": -2.29, "static_dielectric_constant": 10.053, "refractive_index": 1.864, "tauc_gap_ev": 3.297, "bulk_modulus_gpa": 101.968, "shear_modulus_gpa": 48.25, "electronic_dielectric_constant": 3.372, "hse06_gap_between_levels_at_gamma_ev": 3.042, "failures": [], "structure_from_the_learned_potential": {"cubic_cell_side_angstrom": 10.797, "positions_angstrom": {"Al": [[6.701, 8.324, 2.33], [1.542, 7.351, 1.854], [2.002, 3.16, 5.853], [8.072, 3.252, 6.514], [9.179, 6.74, 3.161], [8.075, 0.737, 8.753], [5.379, 2.075, 9.316], [9.41, 8.948, 8.085], [1.019, 4.826, 3.319], [4.134, 10.426, 8.859]], "O": [[8.839, 2.769, 4.983], [3.411, 9.515, 10.61], [2.894, 2.525, 0.911], [4.199, 6.621, 10.448], [7.908, 9.846, 8.265], [0.047, 5.545, 9.553], [6.962, 1.447, 9.97], [7.473, 1.38, 3.262], [1.763, 7.584, 8.699], [8.073, 5.389, 3.659], [8.474, 8.301, 2.455], [6.829, 3.719, 1.907], [2.641, 4.407, 9.748], [1.315, 0.189, 0.182], [8.898, 7.418, 4.951], [0.003, 0.326, 2.501], [5.311, 5.585, 4.687], [8.667, 4.665, 10.231], [4.188, 8.565, 5.535], [9.53, 6.504, 1.368], [8.823, 10.427, 0.679], [4.066, 5.097, 1.764], [5.123, 0.854, 7.85], [1.243, 3.755, 7.289], [10.721, 5.998, 7.084], [2.935, 1.61, 5.765], [4.923, 8.856, 8.387], [7.513, 8.142, 10.511], [0.072, 6.295, 3.86], [2.679, 5.567, 4.038], [9.705, 1.197, 9.414], [4.201, 0.986, 10.004], [1.273, 8.643, 3.107], [0.645, 8.183, 0.615], [3.508, 6.048, 7.7], [10.29, 9.207, 9.535], [6.106, 10.419, 5.434], [7.805, 5.022, 6.634], [2.57, 9.94, 8.117], [4.198, 3.268, 3.605], [7.939, 1.546, 7.195], [3.584, 4.027, 5.906], [6.433, 5.993, 8.761], [5.027, 3.39, 8.121], [9.366, 3.529, 7.802], [9.18, 10.596, 5.089], [8.668, 7.369, 8.099], [0.136, 1.102, 6.723], [5.415, 3.575, 10.47], [6.346, 8.075, 4.09], [6.515, 7.83, 6.523], [6.392, 2.645, 5.592], [0.461, 3.067, 0.079], [1.87, 1.984, 9.123], [10.208, 4.03, 2.497], [5.139, 1.37, 1.645], [1.277, 5.575, 1.658], [3.301, 7.522, 2.064], [1.032, 10.477, 4.807], [5.893, 6.962, 1.698], [2.642, 0.195, 2.82], [10.516, 9.185, 6.713], [6.098, 9.817, 1.73], [1.365, 3.3, 4.233], [8.719, 2.165, 1.198], [1.904, 7.621, 5.811]], "Si": [[10.593, 10.627, 5.826], [5.806, 8.851, 5.417], [1.156, 10.264, 3.204], [4.423, 6.584, 1.259], [2.061, 2.994, 10.376], [4.005, 4.703, 4.461]], "Sn": [[10.766, 7.313, 5.628], [4.87, 3.358, 1.673], [3.202, 8.118, 7.322], [0.103, 2.307, 8.243], [7.116, 6.292, 5.211], [1.583, 5.578, 8.293], [7.136, 0.62, 1.424], [9.292, 8.408, 0.531], [8.39, 3.339, 3.109], [6.729, 7.971, 8.705], [7.59, 0.926, 5.203], [1.507, 9.233, 9.873], [9.051, 5.442, 8.366], [4.682, 2.261, 6.477], [10.321, 1.022, 0.657], [4.695, 5.149, 9.193], [3.404, 0.401, 0.928], [10.382, 4.884, 0.62]], "Zn": [[2.761, 1.883, 3.773], [7.448, 3.421, 0.052], [3.045, 7.583, 4.152]]}}, "structure_relaxed_by_dft": {"cubic_cell_side_angstrom": 10.775, "positions_angstrom": {"Al": [[6.679, 8.311, 2.31], [1.522, 7.321, 1.866], [1.984, 3.119, 5.85], [8.055, 3.248, 6.498], [9.156, 6.731, 3.153], [8.055, 0.737, 8.738], [5.371, 2.068, 9.293], [9.396, 8.935, 8.066], [1.012, 4.802, 3.316], [4.118, 10.409, 8.837]], "O": [[8.839, 2.767, 4.972], [3.413, 9.487, 10.583], [2.885, 2.513, 0.92], [4.191, 6.618, 10.419], [7.892, 9.827, 8.249], [0.052, 5.53, 9.527], [6.94, 1.424, 9.962], [7.495, 1.351, 3.246], [1.762, 7.563, 8.687], [8.054, 5.376, 3.643], [8.452, 8.291, 2.45], [6.797, 3.707, 1.926], [2.643, 4.396, 9.722], [1.315, 0.184, 0.187], [8.875, 7.41, 4.937], [0.008, 0.353, 2.507], [5.285, 5.583, 4.694], [8.638, 4.682, 10.216], [4.179, 8.567, 5.519], [9.52, 6.497, 1.365], [8.811, 10.409, 0.685], [4.034, 5.088, 1.758], [5.108, 0.853, 7.836], [1.239, 3.747, 7.279], [10.697, 5.98, 7.055], [2.94, 1.586, 5.753], [4.91, 8.841, 8.365], [7.498, 8.119, 10.492], [0.065, 6.274, 3.848], [2.657, 5.551, 4.035], [9.686, 1.18, 9.395], [4.19, 0.988, 9.989], [1.23, 8.614, 3.108], [0.647, 8.159, 0.616], [3.517, 6.042, 7.672], [10.271, 9.196, 9.517], [6.102, 10.408, 5.422], [7.786, 5.012, 6.615], [2.555, 9.927, 8.095], [4.183, 3.259, 3.606], [7.918, 1.546, 7.183], [3.561, 4.007, 5.908], [6.428, 5.98, 8.743], [5.059, 3.388, 8.095], [9.335, 3.518, 7.801], [9.172, 10.567, 5.096], [8.656, 7.358, 8.081], [0.157, 1.121, 6.709], [5.389, 3.56, 10.453], [6.328, 8.067, 4.069], [6.501, 7.817, 6.508], [6.387, 2.645, 5.558], [0.457, 3.057, 0.066], [1.876, 1.968, 9.099], [10.19, 4.016, 2.49], [5.125, 1.365, 1.665], [1.282, 5.547, 1.651], [3.283, 7.515, 2.068], [1.048, 10.46, 4.804], [5.878, 6.937, 1.7], [2.642, 0.168, 2.814], [10.511, 9.17, 6.708], [6.073, 9.8, 1.696], [1.36, 3.277, 4.224], [8.706, 2.183, 1.183], [1.903, 7.599, 5.798]], "Si": [[10.591, 10.611, 5.825], [5.797, 8.841, 5.399], [1.147, 10.238, 3.202], [4.404, 6.575, 1.255], [2.064, 2.984, 10.352], [3.982, 4.691, 4.466]], "Sn": [[10.744, 7.303, 5.607], [4.841, 3.352, 1.677], [3.193, 8.11, 7.301], [0.1, 2.31, 8.243], [7.102, 6.282, 5.198], [1.585, 5.569, 8.259], [7.117, 0.632, 1.403], [9.277, 8.398, 0.528], [8.378, 3.327, 3.1], [6.715, 7.958, 8.681], [7.591, 0.925, 5.19], [1.504, 9.211, 9.855], [9.03, 5.433, 8.344], [4.684, 2.258, 6.456], [10.302, 1.027, 0.656], [4.687, 5.14, 9.168], [3.41, 0.385, 0.933], [10.364, 4.874, 0.613]], "Zn": [[2.75, 1.858, 3.755], [7.411, 3.457, 0.061], [3.064, 7.563, 4.147]]}}, "run_times": ["melt and quench on the learned potential PET-MAD-S 1.6 (with VASP's single points, to correct its pressure), 6 runs (100 to 103 atoms): 1,727 to 5,106 s each on 16 vCPUs (AMD EPYC, Intel Xeon).", "r²SCAN+rVV10 relaxation in VASP, 6 runs (100 to 103 atoms): 587 to 898 s each on 16 vCPUs (AMD EPYC, Intel Xeon).", "r²SCAN response to a field in VASP, 4 runs (100 to 103 atoms): 928 to 2,729 s each on 16 vCPUs (AMD EPYC, Intel Xeon).", "r²SCAN+rVV10 force constants in VASP, 4 runs (100 to 103 atoms): 1,483 to 2,326 s each on 16 vCPUs (AMD EPYC, Intel Xeon).", "r²SCAN+rVV10 elastic constants in VASP, 6 runs (100 to 103 atoms): 2,012 to 4,490 s each on 16 vCPUs (AMD EPYC, Intel Xeon).", "HSE06 levels in VASP, 4 runs (100 to 103 atoms): 219 to 265 s each on 16 vCPUs (AMD EPYC, Intel Xeon).", "r²SCAN optical spectrum in VASP, 4 runs (100 to 103 atoms): 1,310 to 2,681 s each on 16 vCPUs (AMD EPYC, Intel Xeon)."]}